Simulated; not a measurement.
{"material": "amorphous SiO₂/largely crystalline HfO₂ with an oxide layer of 75% Te and 25% Zr", "family": "dipole layers between amorphous silica and largely crystalline hafnia", "design": {"dopant": "Te", "codopant": "Zr", "share": 25}, "added_cations_1e14_per_cm2": {"Te": 5.44, "Zr": 1.81}, "method": "Learned potentials made this structure. NEP89 quenched the two films, and PET-MAD relaxed them, and then, with every mass set to 25 u, melted the middle of the stack at 5000 K, held it at 3200 K for 4.5 ps, cooled it to 1400 K in 9 ps and then to 100 K, and relaxed it. r²SCAN at 500 eV (PAW, Γ point, dipole correction) then relaxed it for up to 12 steps, towards 0.12 eV/Å. Atoms tagged 0 stayed where the potentials put them, and those tagged 2 moved as one body. The undoped stacks' and crystalline oxides' values were calculated beforehand in the DFT code, with the same PAW files. A threshold shift is the vacuum step of a blank, which is the same stack with a layer of HfO₂, less this stack's.", "check_against_measurements": "This method missed its check: for six elements, differences between mean shifts were 0.32 V off, where 0.25 was allowed and predicting no change gives 0.44. That supports a large change's direction, and not its size. The other quantities are unchecked. No measured shift was compared for Te. No measured shift was compared for Zr.", "limits": "There is no silicon channel, gate metal or fixed charge, and the layer was put at the interface by hand. The potentials have no explicit long-range electrostatics. PET-MAD's energies favour large dipoles more than r²SCAN's do, so it probably exaggerates differences between layers. The slab's free faces can set its gap. The melt's height is fixed by an assumed volume for each oxide, which the added thickness mostly repeats.", "note": "This is one small glass. Its step scatters from glass to glass by 0.6 to 1.2 V, depending on the layer, so only the mean of many is a prediction. A state's shares are as the DFT code divides it among the atoms, and another division would give other shares.", "zero_of_the_shifts": "The blank only adds HfO₂ to HfO₂, which should shift nothing, yet its vacuum step lies 0.26 ± 0.05 V from that of the stack with no layer, for an unknown cause. So the zero of these shifts is unsure by about that much, and those from the blank were mostly more negative than the measured ones.", "threshold_shift_of_all_cells_V": {"mean": -0.697, "standard_error": 0.067, "cells": 126, "mean_from_the_stack_with_no_layer": -0.439}, "r2SCAN": {"vacuum_step_hafnia_less_silica_eV": -1.645, "slab_gap_eV": 3.773, "highest_filled_state_shares": {"Si": 0.01, "O": 0.95, "Hf": 0.02, "Te": 0.02, "Zr": 0.0}, "lowest_empty_state_shares": {"Si": 0.01, "O": 0.43, "Hf": 0.12, "Te": 0.4, "Zr": 0.04}, "threshold_shift_V": 0.272, "largest_force_left_eV_per_angstrom": 0.213, "dopants": {"Te": {"effective_coordination_number": 3.18, "oxygen_bond_angstrom": 1.922, "share_of_its_oxygens_on_Si": 0.16, "share_of_its_oxygens_on_Hf": 0.68}, "Zr": {"effective_coordination_number": 4.57, "oxygen_bond_angstrom": 2.048, "share_of_its_oxygens_on_Si": 0.1, "share_of_its_oxygens_on_Hf": 0.5}}, "Si_O_Si_bridges": 42, "oxygens_on_one_Si": 12, "O_O_bonds": 0}, "structure_from_the_learned_potentials": {"cell_angstrom": [10.5, 10.5, 30.0], "elements": "Si Si Si O Si O Si O O O O Si Si Si Si O O Si O Si Si O O Si O Si O O Si O O Si O Si O Si Si O Si Si Si O O O O O O O O Si O O O O Si O O O O O O O O O O O O O O O O O O Hf Hf O O O O O O O O O Hf O O O O O O O O Hf O O O Hf O Hf O O Hf O Hf Hf Hf O O O Hf O O Hf Hf O O Hf O O Hf Hf O O O Hf Hf O O Hf Hf O Hf O O O O Hf Hf O O Hf O O O O O O O O Te Te O O Zr O Te O Te Te O O Te Zr O O O O", "tags": "101111000111011101011101101001101000010001110000010101001001000001010111211112112111222122212111221211221122222222112222112121111211212112121221111111111111111111111111", "positions_angstrom": [[2.977, 6.468, 11.454], [4.583, 10.281, 6.248], [5.896, 6.733, 11.345], [6.65, 1.969, 14.414], [7.613, 0.636, 17.432], [8.304, 3.988, 10.238], [7.96, 3.932, 8.634], [3.571, 0.845, 5.49], [2.392, 4.998, 7.752], [2.08, 2.379, 11.664], [5.734, 6.803, 9.76], [8.026, 8.371, 11.945], [2.43, 1.911, 6.007], [2.808, 1.027, 11.234], [5.379, 2.192, 10.675], [2.706, 0.605, 9.71], [4.439, 0.126, 7.851], [0.608, 5.174, 13.091], [9.932, 1.533, 7.506], [8.311, 4.668, 11.727], [8.333, 0.903, 11.216], [4.49, 6.307, 12.033], [4.771, 2.489, 9.029], [1.189, 8.878, 11.772], [5.25, 3.473, 11.641], [3.667, 1.329, 8.652], [3.089, 6.223, 9.867], [2.744, 3.464, 5.579], [8.448, 7.494, 6.805], [8.345, 7.751, 13.377], [0.617, 3.664, 13.698], [3.612, 7.319, 6.535], [1.95, 5.471, 12.208], [7.721, 10.218, 6.066], [0.664, 5.128, 5.886], [2.115, 6.365, 8.584], [6.062, 6.389, 8.274], [7.821, 3.705, 12.961], [2.249, 4.91, 6.127], [8.604, 1.15, 8.36], [9.87, 1.815, 5.902], [4.418, 1.07, 11.434], [0.466, 8.87, 10.305], [8.813, 7.631, 10.664], [9.361, 3.34, 5.565], [0.924, 1.578, 5.438], [7.606, 2.42, 8.175], [9.434, 7.773, 8.083], [8.337, 8.736, 5.764], [10.056, 7.695, 9.583], [4.711, 6.505, 7.413], [1.8, 10.462, 12.008], [7.852, 10.403, 7.679], [6.875, 1.56, 10.845], [9.651, 4.77, 6.309], [9.295, 4.494, 7.881], [0.642, 6.494, 9.319], [6.132, 10.405, 5.721], [3.072, 6.178, 5.479], [7.065, 5.698, 11.74], [4.128, 8.732, 5.949], [7.008, 7.414, 7.499], [8.808, 6.131, 5.974], [6.715, 4.896, 8.263], [2.352, 7.602, 7.545], [6.889, 2.012, 17.776], [8.712, 0.802, 5.323], [2.56, 8.014, 11.692], [2.51, 1.845, 7.634], [9.086, 0.735, 9.807], [6.414, 8.195, 11.754], [9.782, 5.236, 12.098], [8.6, 1.693, 24.604], [2.734, 7.097, 20.579], [7.849, 10.423, 20.538], [7.399, 8.37, 20.598], [2.736, 4.513, 16.896], [8.57, 3.444, 22.649], [5.958, 0.133, 19.779], [2.223, 9.056, 20.794], [0.915, 8.679, 24.677], [3.687, 9.72, 18.604], [4.631, 8.38, 20.91], [3.853, 5.198, 20.951], [4.724, 5.181, 23.133], [8.604, 8.685, 24.613], [8.567, 10.432, 22.657], [8.826, 6.34, 16.253], [5.844, 3.434, 22.837], [3.354, 1.686, 24.616], [8.573, 6.943, 22.648], [9.974, 1.554, 20.958], [0.6, 6.938, 22.848], [8.828, 3.398, 20.346], [4.628, 1.851, 21.06], [8.057, 6.557, 18.999], [3.356, 8.676, 24.604], [7.314, 6.934, 24.23], [10.023, 8.951, 16.009], [9.98, 5.189, 23.135], [8.218, 9.978, 11.929], [9.602, 5.144, 21.086], [7.308, 3.439, 24.23], [3.321, 6.915, 22.656], [3.96, 10.379, 20.433], [0.785, 10.479, 20.477], [9.98, 8.684, 23.146], [3.314, 10.438, 22.659], [3.315, 3.426, 22.65], [3.354, 5.172, 24.61], [9.981, 1.687, 23.142], [0.913, 1.687, 24.672], [0.911, 5.187, 24.668], [7.312, 10.436, 24.238], [8.054, 5.032, 17.459], [0.623, 10.007, 18.65], [0.592, 3.437, 22.851], [2.065, 10.432, 24.247], [6.165, 8.682, 24.661], [0.593, 10.434, 22.864], [5.956, 2.403, 19.461], [3.093, 3.308, 20.463], [6.159, 5.185, 24.659], [7.472, 1.863, 20.772], [8.601, 5.193, 24.6], [9.356, 7.032, 20.451], [9.646, 7.482, 14.82], [0.39, 8.59, 13.094], [4.08, 2.931, 18.748], [2.064, 6.929, 24.24], [0.664, 1.891, 12.965], [8.542, 0.097, 18.656], [4.723, 1.686, 23.139], [1.361, 1.834, 16.885], [6.161, 1.692, 24.662], [2.308, 1.282, 20.388], [0.796, 6.824, 19.939], [4.732, 8.68, 23.137], [5.846, 3.65, 13.535], [5.839, 10.436, 22.853], [5.717, 7.963, 18.148], [2.064, 3.433, 24.238], [5.846, 6.931, 22.839], [7.018, 4.074, 19.698], [1.588, 4.165, 19.471], [9.378, 3.956, 18.512], [2.127, 9.723, 16.305], [4.407, 3.655, 15.182], [6.655, 9.984, 16.849], [5.962, 5.091, 17.215], [4.76, 9.556, 17.064], [8.476, 2.337, 14.755], [9.404, 1.748, 12.092], [0.574, 0.494, 14.449], [3.161, 2.412, 16.59], [2.969, 1.434, 14.532], [6.138, 7.193, 19.776], [9.826, 8.97, 21.027], [4.729, 5.458, 15.866], [2.326, 10.136, 14.503], [0.542, 6.152, 14.343], [3.03, 6.542, 18.643], [1.541, 5.459, 18.094], [0.236, 0.081, 16.863], [8.143, 3.756, 15.845], [4.458, 0.929, 16.829], [8.749, 1.002, 16.27], [5.963, 5.453, 14.38]]}, "structure_after_r2SCAN": {"cell_angstrom": [10.5, 10.5, 30.0], "elements": "Si Si Si O Si O Si O O O O Si Si Si Si O O Si O Si Si O O Si O Si O O Si O O Si O Si O Si Si O Si Si Si O O O O O O O O Si O O O O Si O O O O O O O O O O O O O O O O O O Hf Hf O O O O O O O O O Hf O O O O O O O O Hf O O O Hf O Hf O O Hf O Hf Hf Hf O O O Hf O O Hf Hf O O Hf O O Hf Hf O O O Hf Hf O O Hf Hf O Hf O O O O Hf Hf O O Hf O O O O O O O O Te Te O O Zr O Te O Te Te O O Te Zr O O O O", "tags": "101111000111011101011101101001101000010001110000010101001001000001010111211112112111222122212111221211221122222222112222112121111211212112121221111111111111111111111111", "positions_angstrom": [[2.961, 6.599, 11.422], [4.583, 10.281, 6.248], [5.882, 6.821, 11.332], [6.471, 2.119, 14.297], [7.263, 0.73, 17.358], [8.288, 4.043, 10.245], [7.96, 3.932, 8.634], [3.571, 0.845, 5.49], [2.392, 4.998, 7.752], [1.982, 2.544, 11.541], [5.722, 6.835, 9.749], [8.024, 8.464, 11.924], [2.43, 1.911, 6.007], [2.773, 1.198, 11.217], [5.375, 2.272, 10.663], [2.737, 0.629, 9.734], [4.439, 0.126, 7.851], [0.524, 5.371, 13.122], [9.932, 1.533, 7.506], [8.293, 4.752, 11.716], [8.348, 1.009, 11.252], [4.465, 6.436, 12.035], [4.771, 2.489, 9.029], [1.247, 9.02, 11.61], [5.278, 3.631, 11.53], [3.667, 1.329, 8.652], [3.075, 6.172, 9.875], [2.744, 3.464, 5.579], [8.448, 7.494, 6.805], [8.33, 7.836, 13.359], [0.6, 3.864, 13.724], [3.612, 7.319, 6.535], [1.89, 5.766, 12.309], [7.721, 10.218, 6.066], [0.664, 5.128, 5.886], [2.115, 6.365, 8.584], [6.062, 6.389, 8.274], [7.793, 3.846, 12.999], [2.249, 4.91, 6.127], [8.604, 1.15, 8.36], [9.87, 1.815, 5.902], [4.369, 1.256, 11.499], [0.43, 8.973, 10.21], [8.821, 7.695, 10.669], [9.361, 3.34, 5.565], [0.924, 1.578, 5.438], [7.606, 2.42, 8.175], [9.434, 7.773, 8.083], [8.337, 8.736, 5.764], [10.051, 7.735, 9.572], [4.711, 6.505, 7.413], [1.765, 10.596, 11.925], [7.852, 10.403, 7.679], [6.859, 1.624, 10.884], [9.651, 4.77, 6.309], [9.295, 4.494, 7.881], [0.654, 6.542, 9.345], [6.132, 10.405, 5.721], [3.072, 6.178, 5.479], [7.03, 5.769, 11.749], [4.128, 8.732, 5.949], [7.008, 7.414, 7.499], [8.808, 6.131, 5.974], [6.715, 4.896, 8.263], [2.352, 7.602, 7.545], [6.512, 2.112, 17.671], [8.712, 0.802, 5.323], [2.623, 8.183, 11.451], [2.51, 1.845, 7.634], [9.076, 0.819, 9.83], [6.414, 8.284, 11.718], [9.753, 5.355, 12.066], [8.077, 1.902, 24.509], [2.264, 7.32, 20.467], [7.31, 10.577, 20.502], [6.904, 8.521, 20.492], [2.443, 4.745, 16.731], [8.046, 3.653, 22.555], [5.462, 0.318, 19.698], [1.718, 9.291, 20.601], [0.392, 8.888, 24.583], [3.297, 10.034, 18.421], [4.107, 8.602, 20.822], [3.387, 5.386, 20.851], [4.201, 5.39, 23.039], [8.08, 8.894, 24.519], [8.044, 10.642, 22.563], [8.417, 6.379, 16.374], [5.321, 3.644, 22.743], [2.831, 1.895, 24.521], [8.05, 7.152, 22.553], [9.484, 1.782, 20.888], [0.076, 7.147, 22.754], [8.375, 3.55, 20.311], [4.162, 2.076, 20.941], [7.562, 6.68, 18.934], [2.832, 8.886, 24.509], [6.79, 7.144, 24.135], [9.731, 8.985, 16.051], [9.457, 5.398, 23.04], [8.238, 10.061, 11.932], [9.112, 5.347, 20.992], [6.785, 3.648, 24.135], [2.798, 7.124, 22.561], [3.456, 10.575, 20.298], [0.279, 10.715, 20.352], [9.457, 8.893, 23.052], [2.791, 10.647, 22.564], [2.792, 3.635, 22.555], [2.83, 5.381, 24.515], [9.457, 1.896, 23.047], [0.39, 1.896, 24.577], [0.387, 5.396, 24.573], [6.788, 10.646, 24.143], [7.6, 4.982, 17.498], [0.196, 10.428, 18.493], [0.069, 3.646, 22.757], [1.542, 10.642, 24.152], [5.641, 8.891, 24.567], [0.07, 10.643, 22.769], [5.514, 2.531, 19.321], [2.65, 3.49, 20.341], [5.636, 5.395, 24.564], [6.973, 2.055, 20.686], [8.077, 5.402, 24.506], [8.901, 7.226, 20.343], [9.298, 7.446, 15.01], [0.581, 8.719, 13.023], [3.64, 3.03, 18.585], [1.54, 7.138, 24.146], [0.72, 2.084, 13.011], [8.04, 0.187, 18.675], [4.2, 1.895, 23.045], [1.103, 2.031, 16.624], [5.638, 1.901, 24.568], [1.812, 1.515, 20.329], [0.335, 7.024, 19.83], [4.208, 8.89, 23.042], [5.758, 3.842, 13.448], [5.316, 10.645, 22.758], [5.26, 8.112, 18.05], [1.541, 3.642, 24.144], [5.322, 7.14, 22.744], [6.604, 4.226, 19.469], [1.234, 4.37, 19.249], [9.008, 4.015, 18.498], [1.83, 9.781, 16.113], [4.139, 3.853, 14.962], [6.275, 10.117, 16.74], [5.522, 5.158, 17.117], [4.365, 9.737, 16.897], [8.281, 2.451, 14.716], [9.386, 1.869, 12.142], [0.279, 0.488, 14.307], [2.879, 2.637, 16.419], [2.511, 1.534, 14.184], [5.702, 7.318, 19.636], [9.337, 9.179, 20.922], [4.465, 5.636, 15.679], [2.029, 10.102, 14.274], [0.305, 6.309, 14.404], [2.615, 6.79, 18.529], [1.223, 5.666, 17.894], [0.014, 0.219, 16.607], [7.868, 3.844, 15.813], [4.096, 1.078, 16.504], [8.452, 1.071, 16.24], [5.844, 5.627, 14.353]]}, "run_times": ["melt and quench of 2 cells with the learned potential PET-MAD, 64 runs (168 atoms): 2,189 to 7,628 s each on 4 vCPUs (AMD EPYC, Intel Xeon).", "r²SCAN relaxation, 128 runs (168 atoms): 124 to 956 s each on 16 vCPUs (AMD EPYC, Intel Xeon).", "HSE06 single point, 3 runs (168 atoms): 392 to 545 s each on 16 vCPUs (AMD EPYC)."]}